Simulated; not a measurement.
{"formula": "AgMoBrCl6", "space_group": "P1", "property": "effective masses", "method": {"name": "r²SCAN+rVV10 without spin–orbit coupling or phonons, as the bare bands' conductivity masses, averaged over each edge's carriers at 300 K", "program": "The DFT code and BoltzTraP2 26.3.1"}, "notes": ["A carrier's mass is the harmonic mean over directions.", "The distance to the next band is the least at one k-point, among the states within 0.1 eV of the edge.", "Coordinates of k are in the reciprocal axes of the conventional cell.", "The remaining notes are on the crystal's structure and ground state.", "r²SCAN+rVV10 puts Cu's and Ag's filled d levels too high, so such a compound's gap is typically 1 to 2 eV too narrow, and can close."], "caution": "Some of these results are doubtful; see the notes after them.", "values": {"electron_mass_mₑ": 2.0, "electron_masses_by_direction_mₑ": {"at 18° from c": 1.2, "at 7° from the normal to the bc plane": 2.6, "at 23° from the normal to the ac plane": 3.3}, "electron_mass_within_layers_mₑ": 1.7, "electron_density_of_states_mass_mₑ": 2.2, "effective_density_of_conduction_states_at_300_K_per_cm3": 8.1e+19, "conduction_bottom_at": "zone-boundary point k = (0.5, 0, 0.5)", "distance_to_the_next_conduction_band_eV": 0.09, "hole_mass_mₑ": 2.6, "hole_masses_by_direction_mₑ": {"at 15° from the normal to the ab plane": 1.4, "at 20° from a": 3.5, "at 20° from [1−10]": 5.3}, "hole_mass_within_layers_mₑ": 2.3, "hole_density_of_states_mass_mₑ": 3.1, "effective_density_of_valence_states_at_300_K_per_cm3": 1.3e+20, "valence_top_at": "zone-boundary point k = (0.5, 0, 0)", "distance_to_the_next_valence_band_eV": 0.21}, "structure": {"cell": {"a": 6.232, "b": 6.383, "c": 8.05, "alpha": 62.76, "beta": 64.01, "gamma": 67}, "sites": [["Ag", "1a", 0, 0, 0], ["Mo", "1a", 0.6774, 0.1142, 0.5756], ["Br", "1a", 0.2786, 0.6845, 0.1881], ["Cl", "1a", 0.0854, 0.9591, 0.5014], ["Cl", "1a", 0.2415, 0.2818, 0.6769], ["Cl", "1a", 0.645, 0.1217, 0.2978], ["Cl", "1a", 0.6039, 0.7373, 0.7382], ["Cl", "1a", 0.6456, 0.1287, 0.8754], ["Cl", "1a", 0.7257, 0.5016, 0.4067]], "relaxed_in": "r²SCAN+rVV10", "starting_structure": "a calculated one from the Alexandria database"}, "ground_state": {"method": "r²SCAN+rVV10", "program": "dft", "energy_above_hull_meV_per_atom": 84, "magnetic_order": "none"}, "notes_on_the_results": {"notes": ["The gap of these bands, 0.44 eV, is well under HSE06's with spin–orbit coupling, 0.75, so their edges may be other states than the real ones, or have other shapes.", "The remaining notes are on the crystal's structure and ground state.", "The crystal's relaxation moved far from the starting structure."], "on_the_method": {"known_error": "These bands' gap is far from HSE06's, which our tests don't cover, and a light band's mass can then be off by a factor of two or more."}}, "run_times": {"this_property": ["r²SCAN+rVV10 single point with band energies, 5 runs (9 atoms, 100 k-points): from 9 s (bands at 298 k-points) to 51 s (bands at 320 k-points) on 16 vCPUs, summing to 1.7 min.", "BoltzTraP2, band interpolation and Boltzmann transport (9 atoms, 6 bands, 627 irreducible k-points): 10 s on 4 vCPUs (AMD EPYC).", "Together these used 28 vCPU-minutes."]}}